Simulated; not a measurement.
{"material": "amorphous SiO₂/largely crystalline HfO₂ with an oxide layer of Bi, at 3.6×10¹⁴ cations/cm²", "family": "thinner and thicker dipole layers between amorphous silica and largely crystalline hafnia", "design": {"dopant": "Bi", "codopant": null, "share": 50, "cations": 4}, "added_cations_1e14_per_cm2": {"Bi": 3.63}, "method": "Learned potentials made this structure. NEP89 quenched the two films, and PET-MAD relaxed them, and then, with every mass set to 25 u, melted the middle of the stack at 5000 K, held it at 3200 K for 4.5 ps, cooled it to 1400 K in 9 ps and then to 100 K, and relaxed it. r²SCAN at 500 eV (PAW, Γ point, dipole correction) then relaxed it for up to 12 steps, towards 0.12 eV/Å. Atoms tagged 0 stayed where the potentials put them, and those tagged 2 moved as one body. The undoped stacks' and crystalline oxides' values were calculated beforehand in the DFT code, with the same PAW files. A threshold shift is the vacuum step of a blank, which is the same stack with a layer of HfO₂, less this stack's. The blank's layer has as many cations as this one. What HSE06 adds to the blank is taken from a blank with eight. No cell was tested for whether bonds still join the silica to the hafnia.", "check_against_measurements": "At this dose the method failed its check. With La, Al and Y, mean shifts from the blank were 0.165 V off, where predicting no shift gives 0.166, though the three came out in the measured order. From the stack with no layer, which wasn't the check's zero, they were 0.05 V off. The measured values were interpolated or scaled from other doses, and the other elements and quantities are unchecked at this one. No measured shift was compared for Bi.", "limits": "There is no silicon channel, gate metal or fixed charge, and the layer was put at the interface by hand. The potentials have no explicit long-range electrostatics. PET-MAD's energies favour large dipoles more than r²SCAN's do, so it probably exaggerates differences between layers. The slab's free faces can set its gap. The melt's height is fixed by an assumed volume for each oxide, which the added thickness mostly repeats.", "note": "This is one small glass. Its step scatters from glass to glass by 0.6 to 1.2 V, depending on the layer, so only the mean of many is a prediction. A state's shares are as the DFT code divides it among the atoms, and another division would give other shares.", "zero_of_the_shifts": "The blank only adds HfO₂ to HfO₂, which should shift nothing, yet its vacuum step lies 0.21 ± 0.05 V from that of the stack with no layer, for an unknown cause. So the zero of these shifts is unsure by about that much, and those from the blank were mostly more negative than the measured ones.", "threshold_shift_of_all_cells_V": {"mean": -0.483, "standard_error": 0.069, "cells": 128, "mean_from_the_stack_with_no_layer": -0.269}, "r2SCAN": {"vacuum_step_hafnia_less_silica_eV": -1.231, "slab_gap_eV": 3.527, "highest_filled_state_shares": {"O": 0.95, "Si": 0.01, "Hf": 0.04, "Bi": 0.0}, "lowest_empty_state_shares": {"O": 0.4, "Si": 0.03, "Hf": 0.03, "Bi": 0.54}, "threshold_shift_V": -0.384, "largest_force_left_eV_per_angstrom": 0.084, "dopants": {"Bi": {"effective_coordination_number": 3.54, "oxygen_bond_angstrom": 2.16, "share_of_its_oxygens_on_Si": 0.5, "share_of_its_oxygens_on_Hf": 0.5}}, "Si_O_Si_bridges": 43, "oxygens_on_one_Si": 10, "O_O_bonds": 0}, "structure_from_the_learned_potentials": {"cell_angstrom": [10.5, 10.5, 28.0], "elements": "O O Si O O O O Si O O O Si O O O Si O Si Si O O O O O O O Si O Si Si O O O Si O O Si O Si O Si O O O O Si O O Si O Si O O O O Si O O Si O O Si Si O O Si Si O Si Si O O O O Hf O O O O O O O O O Hf Hf O Hf Hf O O Hf O Hf O O O Hf O Hf Hf O O O O O O Hf Hf O O O Hf Hf O O Hf O Hf O O Hf O O O Hf O O O O Hf Hf O Hf O O O Hf O O O O Hf Hf Bi O O O O Bi O Bi Bi O", "tags": "1000100110000110010010110010011010101111100110011111001110000100111100112212111222122212111221121121212122212211121212112222122111122211211121211111111111", "positions_angstrom": [[6.377, 8.995, 9.894], [10.329, 9.98, 5.418], [3.38, 1.358, 6.121], [6.757, 5.049, 8.314], [0.557, 9.783, 10.089], [6.169, 8.656, 5.617], [4.841, 9.188, 7.8], [1.932, 9.901, 15.104], [3.11, 4.067, 15.249], [3.032, 5.545, 5.192], [8.821, 7.913, 5.494], [7.364, 7.682, 6.161], [7.902, 3.769, 6.346], [8.79, 8.578, 12.882], [3.195, 2.205, 10.385], [0.332, 0.782, 6.236], [10.494, 8.426, 7.526], [4.185, 2.061, 9.129], [10.331, 9.633, 8.615], [9.469, 2.91, 8.342], [9.727, 4.247, 10.802], [4.723, 3.605, 8.942], [4.454, 6.23, 9.286], [5.077, 0.724, 9.514], [10.488, 4.592, 6.637], [1.016, 7.548, 5.227], [10.306, 3.284, 9.656], [3.54, 8.05, 5.855], [9.413, 3.357, 6.781], [3.653, 7.151, 10.426], [7.086, 6.563, 12.575], [0.295, 0.471, 7.839], [0.223, 1.896, 10.356], [10.304, 8.426, 5.896], [2.105, 6.719, 10.598], [1.853, 0.997, 5.8], [9.808, 9.658, 13.598], [9.766, 6.338, 12.459], [3.202, 1.685, 11.929], [5.047, 4.952, 13.44], [0.498, 0.526, 11.189], [9.912, 2.078, 5.914], [6.963, 6.157, 5.857], [5.995, 4.877, 10.902], [0.992, 4.348, 9.097], [3.625, 4.202, 5.959], [1.872, 6.428, 7.358], [9.242, 9.879, 15.087], [7.739, 8.452, 9.24], [3.798, 8.752, 10.086], [5.49, 4.96, 9.359], [9.906, 0.272, 12.379], [3.558, 1.579, 7.728], [3.666, 2.724, 5.269], [3.185, 3.085, 12.806], [4.981, 9.602, 9.347], [4.45, 0.79, 12.411], [4.324, 0.111, 5.654], [2.386, 6.914, 5.874], [5.187, 4.408, 6.326], [7.48, 7.823, 7.76], [8.495, 7.248, 12.01], [4.714, 9.126, 6.198], [2.556, 3.998, 7.182], [8.375, 7.465, 10.392], [5.663, 5.811, 12.201], [4.12, 3.694, 14.032], [2.756, 0.774, 14.81], [6.7, 4.818, 6.703], [1.29, 4.928, 7.594], [4.519, 6.885, 11.797], [8.754, 9.681, 8.992], [6.445, 5.762, 22.743], [1.195, 8.516, 20.983], [3.016, 3.438, 17.33], [1.187, 5.788, 20.791], [2.981, 7.182, 18.997], [1.15, 2.332, 17.049], [9.972, 4.511, 15.422], [4.699, 8.517, 20.971], [4.697, 0.542, 20.786], [6.445, 0.511, 22.739], [3.041, 8.757, 15.352], [2.942, 5.763, 22.737], [9.948, 9.635, 21.28], [8.193, 1.798, 22.376], [2.962, 4.63, 19.086], [8.194, 7.047, 22.373], [1.159, 0.814, 18.511], [2.9, 1.923, 18.808], [4.803, 4.689, 17.234], [4.695, 1.8, 22.37], [4.694, 3.266, 20.98], [4.652, 0.837, 18.682], [6.478, 4.634, 19.179], [9.945, 8.2, 22.808], [7.98, 4.871, 17.115], [8.248, 0.876, 18.677], [6.443, 8.203, 22.795], [4.704, 6.026, 18.71], [4.695, 7.052, 22.364], [9.985, 1.973, 18.897], [6.443, 2.952, 22.804], [7.965, 9.982, 17.248], [1.191, 3.263, 20.98], [9.942, 5.758, 22.743], [8.201, 8.512, 20.983], [9.64, 8.841, 16.862], [9.94, 4.382, 21.273], [9.941, 2.95, 22.8], [9.917, 7.244, 18.531], [9.915, 4.697, 19.039], [8.213, 6.156, 18.692], [2.941, 4.384, 21.273], [10.008, 9.942, 18.819], [2.948, 8.202, 22.794], [3.109, 8.572, 17.405], [9.948, 0.51, 22.752], [9.968, 3.461, 17.362], [1.505, 7.348, 16.994], [2.942, 2.952, 22.8], [2.948, 9.635, 21.269], [8.2, 0.536, 20.795], [4.696, 5.787, 20.787], [4.78, 7.437, 17.184], [1.193, 1.799, 22.372], [2.949, 0.511, 22.737], [6.398, 9.925, 19.225], [0.906, 9.357, 13.95], [1.304, 4.841, 17.167], [6.406, 3.38, 17.58], [6.445, 4.384, 21.274], [8.191, 3.259, 20.98], [1.192, 7.049, 22.372], [7.9, 7.498, 16.908], [5.229, 2.608, 14.507], [8.192, 5.787, 20.791], [1.204, 6.179, 18.705], [9.947, 7.213, 15.481], [2.851, 9.909, 19.006], [1.19, 0.54, 20.791], [1.19, 10.008, 16.661], [6.451, 9.635, 21.269], [6.374, 8.684, 17.654], [0.876, 5.274, 11.672], [4.739, 2.212, 17.14], [1.878, 0.757, 11.987], [6.481, 7.199, 19.056], [4.782, 9.972, 17.192], [8.327, 5.896, 15.204], [6.447, 1.923, 18.978], [1.228, 5.965, 15.308], [4.834, 0.554, 14.456], [8.202, 2.358, 17.148]]}, "structure_after_r2SCAN": {"cell_angstrom": [10.5, 10.5, 28.0], "elements": "O O Si O O O O Si O O O Si O O O Si O Si Si O O O O O O O Si O Si Si O O O Si O O Si O Si O Si O O O O Si O O Si O Si O O O O Si O O Si O O Si Si O O Si Si O Si Si O O O O Hf O O O O O O O O O Hf Hf O Hf Hf O O Hf O Hf O O O Hf O Hf Hf O O O O O O Hf Hf O O O Hf Hf O O Hf O Hf O O Hf O O O Hf O O O O Hf Hf O Hf O O O Hf O O O O Hf Hf Bi O O O O Bi O Bi Bi O", "tags": "1000100110000110010010110010011010101111100110011111001110000100111100112212111222122212111221121121212122212211121212112222122111122211211121211111111111", "positions_angstrom": [[6.392, 8.996, 9.893], [10.329, 9.98, 5.418], [3.38, 1.358, 6.121], [6.757, 5.049, 8.314], [0.573, 9.784, 10.076], [6.169, 8.656, 5.617], [4.841, 9.188, 7.8], [2.02, 9.903, 14.907], [3.2, 4.048, 15.099], [3.032, 5.545, 5.192], [8.821, 7.913, 5.494], [7.364, 7.682, 6.161], [7.902, 3.769, 6.346], [8.832, 8.596, 12.776], [3.157, 2.173, 10.307], [0.332, 0.782, 6.236], [10.494, 8.426, 7.526], [4.206, 2.058, 9.108], [10.331, 9.633, 8.615], [9.469, 2.91, 8.342], [9.711, 4.251, 10.796], [4.723, 3.605, 8.942], [4.459, 6.244, 9.264], [5.122, 0.738, 9.48], [10.488, 4.592, 6.637], [1.016, 7.548, 5.227], [10.294, 3.297, 9.651], [3.54, 8.05, 5.855], [9.413, 3.357, 6.781], [3.67, 7.174, 10.405], [7.131, 6.605, 12.489], [0.295, 0.471, 7.839], [0.244, 1.912, 10.316], [10.304, 8.426, 5.896], [2.128, 6.733, 10.592], [1.853, 0.997, 5.8], [9.875, 9.658, 13.482], [9.817, 6.351, 12.379], [3.223, 1.691, 11.857], [5.129, 4.99, 13.396], [0.519, 0.551, 11.147], [9.912, 2.078, 5.914], [6.963, 6.157, 5.857], [6.011, 4.889, 10.872], [0.982, 4.374, 9.103], [3.625, 4.202, 5.959], [1.872, 6.428, 7.358], [9.359, 9.881, 14.975], [7.749, 8.47, 9.219], [3.805, 8.777, 10.078], [5.484, 4.967, 9.343], [9.905, 0.312, 12.31], [3.558, 1.579, 7.728], [3.666, 2.724, 5.269], [3.279, 3.124, 12.672], [4.999, 9.614, 9.342], [4.482, 0.785, 12.27], [4.324, 0.111, 5.654], [2.386, 6.914, 5.874], [5.187, 4.408, 6.326], [7.48, 7.823, 7.76], [8.549, 7.257, 11.922], [4.714, 9.126, 6.198], [2.556, 3.998, 7.182], [8.425, 7.453, 10.309], [5.707, 5.85, 12.149], [4.229, 3.691, 13.904], [2.842, 0.784, 14.649], [6.7, 4.818, 6.703], [1.29, 4.928, 7.594], [4.555, 6.921, 11.767], [8.753, 9.708, 8.974], [6.56, 5.775, 22.513], [1.31, 8.529, 20.753], [3.128, 3.428, 17.14], [1.301, 5.801, 20.561], [3.103, 7.19, 18.765], [1.274, 2.334, 16.843], [10.125, 4.515, 15.19], [4.814, 8.531, 20.741], [4.812, 0.556, 20.556], [6.56, 0.525, 22.509], [3.136, 8.757, 15.129], [3.057, 5.776, 22.507], [10.062, 9.649, 21.05], [8.308, 1.812, 22.146], [3.077, 4.644, 18.867], [8.309, 7.061, 22.143], [1.284, 0.825, 18.308], [3.023, 1.926, 18.611], [4.928, 4.68, 17.017], [4.81, 1.814, 22.14], [4.808, 3.279, 20.75], [4.776, 0.825, 18.454], [6.608, 4.638, 18.94], [10.06, 8.214, 22.578], [8.115, 4.845, 16.88], [8.368, 0.884, 18.459], [6.558, 8.216, 22.565], [4.824, 6.024, 18.48], [4.809, 7.066, 22.134], [10.101, 1.978, 18.67], [6.557, 2.966, 22.574], [8.109, 9.937, 17.102], [1.306, 3.276, 20.75], [10.057, 5.772, 22.513], [8.316, 8.526, 20.753], [9.79, 8.812, 16.709], [10.055, 4.396, 21.043], [10.056, 2.964, 22.571], [10.015, 7.238, 18.334], [10.028, 4.693, 18.807], [8.315, 6.135, 18.465], [3.056, 4.397, 21.043], [10.153, 9.938, 18.641], [3.063, 8.215, 22.564], [3.24, 8.571, 17.187], [10.063, 0.523, 22.522], [10.09, 3.451, 17.13], [1.584, 7.392, 16.802], [3.057, 2.965, 22.57], [3.063, 9.648, 21.039], [8.315, 0.55, 20.565], [4.811, 5.801, 20.558], [4.895, 7.424, 16.953], [1.308, 1.812, 22.142], [3.064, 0.524, 22.507], [6.477, 9.928, 18.994], [0.984, 9.348, 13.766], [1.417, 4.86, 16.959], [6.524, 3.364, 17.347], [6.56, 4.397, 21.044], [8.306, 3.272, 20.75], [1.306, 7.063, 22.142], [8.014, 7.464, 16.686], [5.342, 2.595, 14.326], [8.307, 5.8, 20.561], [1.32, 6.188, 18.496], [10.072, 7.202, 15.293], [2.982, 9.913, 18.776], [1.305, 0.554, 20.561], [1.294, 10.012, 16.455], [6.566, 9.648, 21.039], [6.494, 8.667, 17.435], [0.92, 5.25, 11.61], [4.847, 2.198, 16.921], [1.881, 0.8, 11.965], [6.595, 7.203, 18.838], [4.908, 9.967, 16.945], [8.47, 5.877, 14.977], [6.569, 1.929, 18.747], [1.36, 5.992, 15.114], [4.916, 0.534, 14.305], [8.326, 2.337, 16.914]]}, "run_times": ["melt and quench of 2 cells with the learned potential PET-MAD, 64 runs (154 atoms): 1,754 to 5,091 s each on 4 vCPUs (AMD EPYC, Intel Xeon).", "r²SCAN relaxation, 128 runs (154 atoms): 95 to 1,143 s each on 16 vCPUs (AMD EPYC, Intel Xeon).", "HSE06 single point, 4 runs (154 atoms): 344 to 1,081 s each on 16 vCPUs (AMD EPYC, Intel Xeon)."]}